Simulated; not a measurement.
{"formula": "Hf2Co2Ir2InGa", "space_group": "P-4m2", "property": "magnetic moments under pressure", "method": {"name": "r²SCAN, from cells of slightly less and more volume with the shape and atoms relaxed, at 0 K", "program": "dft", "known_error": "In our tests of r²SCAN on three strongly magnetic metals, the net moment's fall with pressure was within 12% of the measured one in two of them, but three times too small in YFe₂, and in 29 crystals whose d ln m/d ln V was 1 or more, another meta-GGA found no magnetic order in half, and typically differed by a factor of two in the rest."}, "notes": ["The values leave out spin–orbit coupling.", "The remaining notes are on the crystal's structure and ground state.", "r²SCAN can give a metal moments that are too large, or that the real one lacks, and can choose the wrong order."], "values": {"log_moment_slope_with_log_volume": 1.01, "hydrostatic_bulk_modulus_GPa": 190}, "structure": {"cell": {"a": 4.441, "c": 6.313}, "sites": [["Hf", "1a", 0, 0, 0], ["Hf", "1c", 0.5, 0.5, 0.5], ["Co", "2g", 0, 0.5, 0.259], ["Ir", "2g", 0, 0.5, 0.7406], ["In", "1b", 0.5, 0.5, 0], ["Ga", "1d", 0, 0, 0.5]], "relaxed_in": "r²SCAN", "starting_structure": "a calculated one from the Open Quantum Materials Database"}, "ground_state": {"method": "r²SCAN", "program": "dft", "energy_above_hull_meV_per_atom": 0, "magnetic_order": "antiferromagnetic"}, "notes_on_the_results": {"notes": ["With 2% less and more volume (steps of 0.02 in ln V), and the shape and atoms relaxed, in the same magnetic order, the pressure changes by +3.96 and −3.62 GPa, which is a bulk modulus of 190 GPa. Each 1% of volume changes a by 0.33% and c by 0.33%.", "The integral of the spin density's size, which is 0.49 μB per atom, changes by −2.04% when squeezed and by +2.00% when stretched, so d ln m/d ln V is 1.01."]}, "run_times": {"this_property": ["r²SCAN relaxation in a fixed cell, 5 runs (8 atoms, 720 k-points, spin-polarised): from 28 s (1 step) to 94 s (4 steps) on 16 vCPUs, summing to 3.9 min."]}}